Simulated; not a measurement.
{"formula": "Sr3LuRhO6", "space_group": "R-3c", "property": "refractive index and optical absorption", "method": {"name": "r²SCAN by independent particles, moved to HSE06's gap, without excitons, local fields, phonons or spin–orbit coupling", "program": "dft", "known_error": "In our tests on 54 crystals with direct gaps over 1.2 eV, it missed the refractive index measured below the gap by 3% on average, while Abbe numbers were about a quarter too high, and absorption near the edge was often only half the measured."}, "notes": ["r²SCAN puts lutetium's filled 4f level too high, so it may form the valence top here or mix into it, where a real crystal's doesn't.", "If this gap lies between the filled and the empty d levels of Rh, excitations within that shell can absorb light far below it.", "The onsets share the error of HSE06's gap. In our tests on 13 compounds of Ru, Rh or Os without moments, to which it gave under 2.3 eV, HSE06's gap was always wider than the measured one, by 0.35 eV on average.", "The remaining notes are on the crystal's structure and ground state.", "In our tests on compounds of Rh, Ir, Pd, Pt or Au with oxygen or a halogen, the gap in r²SCAN was typically 30 to 50% narrower than HSE06's, which may itself be too wide."], "structure": {"cell": {"a": 9.742, "c": 11.246}, "sites": [["Sr", "18e", 0.3694, 0, 0.25], ["Lu", "6a", 0, 0, 0.25], ["Rh", "6b", 0, 0, 0], ["O", "36f", 0.0214, 0.1768, 0.3853]], "relaxed_in": "r²SCAN", "starting_structure": "a guess, made by putting other elements into another crystal's structure, and relaxing or resizing it with learned potentials"}, "values": {"refractive_index_at_long_wavelengths": 2.04, "electronic_permittivity": 4.16, "refractive_index_at_589_nm": 2.09, "refractive_index_at_589_nm_by_polarisation": {"across c": 2.04, "along c": 2.17}, "birefringence_at_long_wavelengths": 0.118, "birefringence_at_589_nm": 0.132, "abbe_number": 31, "onset_of_direct_absorption_at_1_per_μm_eV": 4.27, "onset_above_band_gap_eV": 0.18, "onset_of_direct_absorption_at_10_per_μm_eV": 4.39, "direct_absorption_at_589_nm_per_μm": 0, "efficiency_of_an_ideal_solar_cell_0.5_μm_thick_by_direct_absorption_percent": 0.0}, "ground_state": {"method": "r²SCAN", "program": "dft", "energy_above_hull_meV_per_atom": 0, "magnetic_order": "none"}, "notes_on_the_results": {"notes": ["Every transition is moved up by 1.49 eV, which makes the least direct gap 4.14 eV, as in HSE06. The band gap in HSE06 is 4.08 eV, and without phonons nothing is absorbed between the two.", "The transition across r²SCAN's least direct gap, at Γ, is forbidden or nearly so: its Kane energy 2|p|²/m is under 0.01 eV. The first transition at that point whose mean Kane energy is 1 eV or more lies 1.67 eV higher.", "The polarisations' onsets lie close together: their spread, from where one reaches 1 per μm to where all do, is 0.05 eV.", "Up to 11 eV, the mean ε₂, smoothed by 0.1 eV, has peaks of 1.1 at 4.5 eV, 6.0 at 6.2 eV, 5.1 at 6.8 eV and 5.8 at 7.9 eV."]}, "run_times": {"this_property": ["HSE06 single point with band energies (22 atoms, 32 k-points, bands at 2 k-points): 62 s on 16 vCPUs (Intel Xeon).", "r²SCAN single point with independent-particle optics (22 atoms, 54 k-points, 225 bands, k·p interpolation between the k-points): 76 s on 4 vCPUs (Intel Xeon).", "r²SCAN single point with independent-particle optics (22 atoms, 54 k-points, 1 k-point for the optics, 85 empty bands): 28 s on 4 vCPUs (Intel Xeon).", "Together these used 23 vCPU-minutes."]}}